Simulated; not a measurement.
{"formula": "Ca3ZrSi2O9", "space_group": "P2_1/c", "property": "the electronic and static permittivities, Born charges and optical vibrations at Γ", "method": {"name": "the dielectric response, starting from the crystal as relaxed in revPBE", "program": "our DFT code", "run_in": "revPBE", "as_run": ["Our DFT code calculated the response to a field and the vibrations at Γ by perturbation theory in revPBE, for the relaxed crystal."], "by_quantity": ["birefringence: revPBE, of the electrons alone, at long wavelengths; in size", "refractive index: revPBE, of the electrons alone, at long wavelengths"], "in_general": "Perturbation theory gives the electronic permittivity and, except in most magnets, the Born charges. Where it can't take the ground state's functional, another stands in. Harmonic vibrations give the ions' part. Against measurements, r²SCAN's electronic permittivity was typically 5% off (HSE06's 2%), at worst 31% high or 66% low, and the top frequency 3%. Across 120 crystals, r²SCAN's static permittivity was typically 4% off below 20, and 21% above. Our DFT code gives the electrons' response and force constants. A repeat uses VASP. Our own scripts take slopes where runs give only forces or Berry phases, impose symmetry and sum rules, find the modes, and apply Gonze and Lee's formulas."}, "notes": ["Our DFT code calculated the response to a field and the vibrations at Γ by perturbation theory in revPBE, for the relaxed crystal."], "values": {"electronic_permittivity": 3.25, "static_permittivity": 13.8, "refractive_index": 1.803, "birefringence": 0.034, "lowest_optical_vibration_at_Γ_in_cm⁻¹": 76, "highest_vibration_at_Γ_without_the_longitudinal_shift_in_cm⁻¹": 987, "highest_vibration_at_Γ_with_the_longitudinal_shift_in_cm⁻¹": 1031}, "structure": {"cell": {"a": 7.492, "b": 10.392, "c": 10.598, "beta": 91.28}, "sites": [["Ca", "4e", 0.1188, 0.1743, 0.0885], ["Ca", "4e", 0.3631, 0.0771, 0.3861], ["Ca", "4e", 0.3718, 0.6966, 0.4022], ["Zr", "4e", 0.1237, 0.561, 0.1154], ["Si", "4e", 0.1672, 0.625, 0.6818], ["Si", "4e", 0.4025, 0.1368, 0.8096], ["O", "4e", 0.0847, 0.0021, 0.2515], ["O", "4e", 0.0938, 0.1097, 0.5097], ["O", "4e", 0.1085, 0.7349, 0.2414], ["O", "4e", 0.1411, 0.6211, 0.5298], ["O", "4e", 0.3046, 0.4962, 0.2627], ["O", "4e", 0.34, 0.6062, 0.0172], ["O", "4e", 0.3581, 0.2338, 0.2256], ["O", "4e", 0.38, 0.1688, 0.9586], ["O", "4e", 0.3832, 0.6058, 0.7252]], "relaxed_in": "revPBE", "starting_structure": "a measured one from the Crystallography Open Database"}, "notes_on_the_results": {"notes": ["Electronic permittivity ε∞, with the ions held: 3.19 along b, and from 3.25 to 3.31 in the plane of a and c, with a mean of 3.25. Well below the gap and above the vibrations, the mean gives a refractive index of 1.803, and the birefringence is 0.034.", "Born charges in e, as means over directions, with their range over an element's sites: Ca +2.39 to +2.53, Zr +4.75, Si +3.10, O −2.23 to −1.87.", "Static permittivity, with the ions free and the cell held: 13.2 along b, and from 12.5 to 15.9 in the plane of a and c, with a mean of 13.8. Of the 10.6 that the ions add to the mean, 1.58 comes from the vibration at 87 cm⁻¹ (kinetic energy 52% O, 33% Ca and 10% Si). The polar vibrations' mean frequency, weighted by what each adds and taken over inverse squares, is 154 cm⁻¹.", "Optical vibrations at Γ, without the longitudinal shift, run from 76 to 987 cm⁻¹, and number 177. The lowest one's kinetic energy is 39% O, 37% Ca and 20% Zr, and the highest one's 58% O and 42% Si. With the field that a long polar wave brings, the highest frequency in any direction is 1031 cm⁻¹."]}, "run_times": {"this_calculation": ["Our DFT code, revPBE DFPT Γ-point phonons, permittivity and Born charges with their ground state (60 atoms, 12 k-points, further k-points of its own for the field's response): 4.4 min on 16 vCPUs (AMD EPYC)."]}}